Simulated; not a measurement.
{"formula": "LaMgB12", "space_group": "P4/mmm", "property": "electric field gradients and quadrupole couplings", "method": {"name": "r²SCAN", "program": "dft", "known_error": "In our tests on 74 crystals, 83 quadrupole couplings of various elements lay typically 10% from the measured ones, and within 25% four times in five, though small ones can be far off."}, "notes": ["The gradients are for atoms at rest. Vzz is the tensor's principal value of largest size. A coupling is the size of eQVzz/h, for the isotope's tabulated quadrupole moment Q (Stone, IAEA, INDC(NDS)-0833, 2021). A site's number counts its element's sites in the structure's order."], "caution": "Some of these results are doubtful; see the notes after them.", "values": {"sites": {"La": {"Vzz_1e21_V_per_m2": 0.89, "asymmetry": 0.0, "isotope": "139La", "quadrupole_coupling_size_MHz": 4.43, "highest_NQR_line_MHz": 0.949}, "Mg": {"Vzz_1e21_V_per_m2": 0.01}, "B1": {"Vzz_1e21_V_per_m2": -0.99, "asymmetry": 0.0, "Vzz_axis": "along c (towards a neighbouring B)", "isotope": "11B", "quadrupole_coupling_size_MHz": 0.968, "highest_NQR_line_MHz": 0.484}, "B2": {"Vzz_1e21_V_per_m2": -1.4, "asymmetry": 0.0, "Vzz_axis": "along c (towards a neighbouring B)", "isotope": "11B", "quadrupole_coupling_size_MHz": 1.38, "highest_NQR_line_MHz": 0.688}, "B3": {"Vzz_1e21_V_per_m2": -1.23, "asymmetry": 0.02, "Vzz_axis": "at right angles to c (towards a neighbouring B)", "isotope": "11B", "quadrupole_coupling_size_MHz": 1.21, "highest_NQR_line_MHz": 0.606}}}, "structure": {"cell": {"a": 4.123, "c": 8.267}, "sites": [["La", "1a", 0, 0, 0], ["Mg", "1b", 0, 0, 0.5], ["B", "2h", 0.5, 0.5, 0.1013], ["B", "2h", 0.5, 0.5, 0.4009], ["B", "8t", 0.2004, 0.5, 0.2528]], "relaxed_in": "r²SCAN", "starting_structure": "a calculated one from the Alexandria database"}, "ground_state": {"method": "r²SCAN", "program": "dft", "energy_above_hull_meV_per_atom": 76, "magnetic_order": "none"}, "notes_on_the_results": {"notes": ["By Löwdin's projections, B1's p orbital along the axis of Vzz holds 0.91 electrons, and the two across it 0.78 each on average; B2's p orbital along the axis of Vzz holds 0.97 electrons, and the two across it 0.81 each on average; B3's p orbital along the axis of Vzz holds 0.94 electrons, and the two across it 0.80 each on average. These counts move charge from anions to cations, so they compare only between sites with like neighbours, and to about 0.03 electron. In our tests an imbalance of under 0.2 electron followed the gradient poorly.", "At La and Mg, a coarser mesh of k-points may change the gradient by up to a quarter, or by 0.04 × 10²¹ V/m² where it is small.", "At Mg the asymmetry comes out as 0.00, and 25Mg's coupling and highest NQR line as 0.041 and 0.012 MHz. Only Vzz is given as a value, and it shows only that the gradient is near zero, since in a metal so small a one may be mostly the k-mesh's noise."]}, "run_times": {"this_property": ["r²SCAN single point with electric field gradients (14 atoms, 1,280 k-points): 7 s on 16 vCPUs (Intel Xeon).", "r²SCAN single point with electric field gradients (14 atoms, 576 k-points): 14 s on 4 vCPUs (Intel Xeon).", "r²SCAN single point (14 atoms, 576 k-points): 16 s on 4 vCPUs (Intel Xeon).", "Together these used 3.9 vCPU-minutes."]}}